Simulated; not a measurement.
{"formula": "CaPdPtGa2", "space_group": "I-4m2", "property": "orbital make-up of the electronic states", "method": {"name": "r²SCAN, with Löwdin's projections of the states", "program": "our DFT code", "known_error": "In our tests on 61 crystals, our DFT code and VASP agreed within 0.05 eV on a centre and 1 point on a share nine times in ten, but another choice of orbitals often changes a share by 10 to 60% of itself, and typically moves a centre by 0.1 eV, or by 0.3 for an early metal's d and 0.7 for a metal's p."}, "notes": ["Our DFT code projects the states on free atoms' orbitals, made orthogonal by Löwdin's method, and our own script averages over energy, so counts and shares are approximate.", "A shell's centre is the mean energy of the middle 80% of its filled states, over all its element's atoms, and its marks are the means around their 10% and 90% points. Its count includes its share of the bonds, so a formally empty shell has one too.", "Energies are from the Fermi level, and states are counted down to −12 eV, or −17 for Ga 4s and Ga 4p. A shell may have gaps between its marks, so its centre is a mean and needn't be a level. Weight in a distant band can pull a mark far out, and the centre too.", "Densities of states are of both spins, and are converged to about 5%, except beside narrow peaks and in dips. Those at the Fermi level are averaged over about 0.1 eV, so beside a steep edge they take in its tail.", "The rest of the states lies in shells that aren't named, such as most elements' outer s, or in no orbital, as between the atoms. Most metals' empty p shells aren't projected on, so their neighbours' counts and shares take in part of that weight.", "The empty d shell of Ca is projected on for the shares, and not for the counts.", "The d shell of Ca is wide enough to take in part of the neighbours' states, so its weight at the Fermi level can be too high.", "These states are calculated without spin–orbit coupling, which would split Pt 5d."], "structure": {"cell": {"a": 4.184, "c": 10.626}, "sites": [["Ca", "2a", 0, 0, 0], ["Pd", "2c", 0, 0.5, 0.25], ["Pt", "2d", 0, 0.5, 0.75], ["Ga", "4e", 0, 0, 0.3795]], "relaxed_in": "r²SCAN", "starting_structure": "a calculated one from the Alexandria database"}, "values": {"filled_shells": {"Pd 4d": {"electrons_per_atom": 9.3, "centre_eV": -3.52, "lower_mark_eV": -5.2, "upper_mark_eV": -2.2}, "Pt 5d": {"electrons_per_atom": 9.0, "centre_eV": -3.64, "lower_mark_eV": -5.3, "upper_mark_eV": -2.1}, "Ga 4s": {"electrons_per_atom": 1.3, "centre_eV": -6.91, "lower_mark_eV": -8.9, "upper_mark_eV": -1.7}, "Ga 4p": {"electrons_per_atom": 2.4, "centre_eV": -3.17, "lower_mark_eV": -6.4, "upper_mark_eV": -0.5}}, "states_at_the_fermi_level_per_eV_per_atom": 0.47, "mean_states_per_eV_per_atom_in_ranges_from_the_fermi_level": {"−1.5 to 0 eV": 0.34, "−0.3 to 0 eV": 0.41, "0 to 0.3 eV": 0.47, "0 to 1.5 eV": 0.46}, "shares_at_the_fermi_level_percent": {"Ga 4p": 40, "Pt 5d": 16, "Pd 4d": 15, "Ca 3d": 15, "Ga 4s": 4, "the rest": 10}, "states_at_the_fermi_level_per_eV_per_atom_of_its_element": {"Ca 3d": 0.34, "Pd 4d": 0.36, "Pt 5d": 0.37, "Ga 4s": 0.049, "Ga 4p": 0.47}}, "ground_state": {"method": "r²SCAN", "program": "our DFT code", "energy_above_hull_meV_per_atom": 57, "magnetic_order": "none"}, "notes_on_the_results": {"notes": ["Within 1.5 eV of the Fermi level the density of states, per eV and atom and averaged over about 0.1 eV, is highest (0.54) at −0.85 eV. Within 1.5 eV of the Fermi level it is lowest (0.18) at −1.30 eV.", "The remaining notes are on the crystal's structure and ground state.", "The crystal lies 57 meV per atom above another structure of this formula, one from OQMD in space group P4/nmm."]}, "run_times": {"this_property": ["Our DFT code, r²SCAN single point with density of states, 2 runs (5 atoms, 9×9×9 k-mesh, 17×17×17 k-mesh for the density of states): 78 to 82 s each on 4 vCPUs (Intel Xeon).", "Of these, the runs added for the analysis of the shells (methods run: r²SCAN) used 5.5 vCPU-minutes.", "Of these, the runs added for the analysis of the Fermi level (methods run: r²SCAN) used 5.2 vCPU-minutes.", "A calculation may also rest on runs that weren't added for it."]}}